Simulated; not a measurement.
{"formula": "LaY7O12", "space_group": "I2_12_12_1", "property": "core-level shift in X-ray photoemission", "of": {"line": "La 3d", "reference": "fcc lanthanum, in space group 225"}, "method": {"name": "r²SCAN without spin–orbit coupling, with a core electron taken out of one atom in a supercell of 40 atoms, and the valence electrons relaxed (ΔSCF). Our own script subtracts the reference crystal's result", "program": "VASP 6.6.1, with our DFT code and pydefect 0.10.1 for a charged supercell's images", "known_error": "We have set no line of La against a measurement, and it may miss by more than other elements' did. In our tests on 16 lines of oxides with a gap, 11 shifts were 0.4 to 1.5 eV above the measured ones, by 1.1 on average, and the others, which were Ti's and those of the narrow-gap Bi₂O₂Se, were up to 0.8 below them."}, "notes": ["The hole leaves the supercell charged. The screening part includes a correction of +0.65 eV for its periodic images, with the electrons' permittivity of 3.8 that our DFT code gives in r²SCAN.", "Counted from the valence band's top, as the known error's measurements of such crystals are too, a shift tells as much of that top as of the atom's charge. Counted from the Fermi level, as most spectra are, the line would lie higher by up to that top's real distance from the conduction band. The top is r²SCAN's, whose error differs between kinds of state, so a small shift between two crystals with unlike tops may be the functional's.", "A real line of La is often split, since a hole can change the filling of the f shell or couple to it, and this gives only one energy for it. The shell needn't screen the hole here as it does in the reference, which can itself shift the line by 1 eV or more. In our tests, a second code's shift was 0.7 eV lower than VASP's for La in LaN, and 1.2 for Ce in CeO₂.", "A positive shift is a higher binding energy than the reference's. The initial-state part is from the level's depth in the ground state, and the screening part is positive where the hole is screened less well than in the reference. Satellites, vibrations and surfaces are left out.", "The level's depth is from the crystal's own cell, and the screening part from two runs of the supercell with the same settings, with the hole and without. There the hole's atom is a species of its own, and the others may have softer PAW files.", "The reference was calculated at its structure as relaxed in r²SCAN.", "The remaining notes are on the crystal's structure and ground state.", "The gap in r²SCAN is typically 20 to 30% too narrow, by our tests."], "structure": {"cell": {"a": 10.697, "b": 10.707, "c": 10.721}, "sites": [["La", "4c", 0, 0.25, 0.2214], ["Y", "4a", 0.2852, 0, 0.25], ["Y", "4a", 0.7786, 0, 0.25], ["Y", "4b", 0.25, 0.214, 0], ["Y", "4b", 0.25, 0.7178, 0], ["Y", "4c", 0, 0.25, 0.7172], ["Y", "8d", 0.0025, 0.4989, 0.9955], ["O", "8d", 0.0977, 0.141, 0.869], ["O", "8d", 0.104, 0.3658, 0.3765], ["O", "8d", 0.1289, 0.4001, 0.6432], ["O", "8d", 0.1335, 0.0897, 0.134], ["O", "8d", 0.1394, 0.1305, 0.5988], ["O", "8d", 0.146, 0.3711, 0.0971]], "relaxed_in": "r²SCAN", "starting_structure": "a guess, made by putting other elements into another crystal's structure, and relaxing or resizing it with learned potentials"}, "values": {"binding_energy_shift_eV": 0.16, "initial_state_part_eV": -4.32, "screening_part_eV": 4.48, "counted_from": "the valence band's top", "reference_counted_from": "the Fermi level"}, "ground_state": {"method": "r²SCAN", "program": "our DFT code", "energy_above_hull_meV_per_atom": 13, "magnetic_order": "none"}, "notes_on_the_results": {"notes": ["Only the shift is given, since we have no measured line of the reference to set a scale."]}, "run_times": {"this_property": ["Our DFT code, r²SCAN DFPT permittivity and Born charges with their ground state (40 atoms, 3×3×3 k-mesh, further k-points of its own for the field's response): 55 s on 16 vCPUs (AMD EPYC).", "pydefect, image-charge correction: 2 s on 4 vCPUs (AMD EPYC).", "Its runs, timed or not, include those on its reference."]}}